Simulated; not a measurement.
{"formula": "BaMg4Au4", "space_group": "P4_2/nmc", "property": "electric field gradients and quadrupole couplings", "method": {"name": "r²SCAN", "program": "dft", "known_error": "These runs use's own PAW data, which differ from the ground state's."}, "notes": ["The gradients are for atoms at rest. Vzz is the tensor's principal value of largest size. A coupling is the size of eQVzz/h, for the isotope's tabulated quadrupole moment Q (Stone, IAEA, INDC(NDS)-0833, 2021).", "Spin–orbit coupling is left out, which can move the gradients at and beside Au. In our tests it moved some heavy elements' by next to nothing, and Bi's in Bi₂Se₃ by over half."], "caution": "Some of these results are doubtful; see the notes after them.", "values": {"sites": {"Ba": {"Vzz_1e21_V_per_m2": -3.94, "asymmetry": 0.0, "isotope": "137Ba", "quadrupole_coupling_size_MHz": 22.5, "highest_NQR_line_MHz": 11.2}, "Mg": {"Vzz_1e21_V_per_m2": 0.6, "asymmetry": 0.9, "isotope": "25Mg", "quadrupole_coupling_size_MHz": 2.87, "highest_NQR_line_MHz": 0.772}, "Au": {"Vzz_1e21_V_per_m2": -18.4, "asymmetry": 0.67, "Vzz_axis": "at 39° to its shortest bond (to Mg)", "isotope": "197Au", "quadrupole_coupling_size_MHz": 244, "highest_NQR_line_MHz": 131}}}, "structure": {"origin_choice": 2, "cell": {"a": 6.84, "c": 8.901}, "sites": [["Ba", "2a", 0.75, 0.25, 0.75], ["Mg", "8g", 0.25, 0.5014, 0.6289], ["Au", "8g", 0.25, 0.0496, 0.9333]], "relaxed_in": "r²SCAN", "starting_structure": "a calculated one from the Alexandria database"}, "ground_state": {"method": "r²SCAN", "program": "dft", "energy_above_hull_meV_per_atom": 41, "magnetic_order": "none"}, "notes_on_the_results": {"notes": ["By Löwdin's projections in the DFT code, Au's d orbitals hold 9.82 electrons, and dxy + dx²−y² − (dxz + dyz)/2 − dz² is +0.02, with z along the axis of Vzz. These counts move charge from anions to cations, so they compare only between sites with like neighbours, and to about 0.03 electron. A positive imbalance makes Vzz more positive, but uneven p orbitals, which aren't counted, often outweigh it.", "The gradient at Au is less sure than the known error says. Those of linear gold(I) were 11 to 38% too small, and those of square-planar gold(III) up to 1.9 mm/s off, most of all where the measured one is near zero.", "At Ba and Mg, a coarser mesh of k-points may change the gradient by up to a quarter, or by 0.04 × 10²¹ V/m² where it is small.", "Where the asymmetry is near 1, Vzz's sign and axis say little."]}, "run_times": {"this_property": ["r²SCAN single point with electric field gradients (18 atoms, 490 k-points): 2.6 min on 4 vCPUs (Intel Xeon).", "r²SCAN single point with electric field gradients on a coarser k-mesh as a check (18 atoms, 200 k-points): 57 s on 4 vCPUs (Intel Xeon).", "r²SCAN single point (18 atoms, 200 k-points): 71 s on 4 vCPUs (Intel Xeon).", "Together these used 19 vCPU-minutes."]}}